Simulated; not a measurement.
{"formula": "SrRhBi", "space_group": "P2_1/m", "property": "plasma frequency and Fermi velocity", "method": {"name": "r²SCAN+rVV10", "program": "The DFT code and BoltzTraP2 26.3.1", "known_error": "In our tests on 28 metals, its plasma frequencies missed the measured ones by 13% in the median and were mostly too high, most of all in the magnets Fe and FeSn, at 1.7 and 2.6 times the measured."}, "notes": ["BoltzTraP2 interpolated the bands from 853 irreducible k-points. The sums over the Fermi surface are at 300 K, without spin–orbit coupling. The plasma frequency is Drude's, unscreened. All electrons are taken to have one mean free path λ, which isn't calculated. Correlations that make electrons heavier are left out."], "caution": "Some of these results are doubtful; see the notes after them.", "structure": {"cell": {"a": 5.684, "b": 4.551, "c": 7.099, "beta": 105.95}, "sites": [["Sr", "2e", 0.2129, 0.25, 0.2262], ["Rh", "2e", 0.642, 0.25, 0.0615], ["Bi", "2e", 0.2749, 0.25, 0.7272]], "relaxed_in": "r²SCAN+rVV10", "starting_structure": "a calculated one from the Alexandria database"}, "values": {"plasma_frequency_eV": 1.85, "rms_fermi_velocity_1e5_m_per_s": 3.04, "resistivity_times_mean_free_path_1e-16_ohm_m2": 47.8, "lowest_plasma_frequency_eV": 0.64, "highest_plasma_frequency_eV": 3.04, "resistivity_times_mean_free_path_along_best_axis_1e-16_ohm_m2": 18.8, "resistivity_times_mean_free_path_along_worst_axis_1e-16_ohm_m2": 251}, "ground_state": {"method": "r²SCAN+rVV10", "program": "dft", "energy_above_hull_meV_per_atom": 108, "magnetic_order": "none"}, "notes_on_the_results": {"notes": ["The plasma frequency is 3.04 eV along b, 0.79 at 20° from [101] and 0.64 at 7° from [10−1], with a root mean square of 1.85. On their own k-mesh, these sums have 0.42 states per eV and atom at the Fermi level.", "The resistivity times λ is 18.8 × 10⁻¹⁶ Ω m² along b, 173 at 16° from [101] and 251 at 3° from [10−1], with a harmonic mean of 47.8.", "Its free electrons move almost only along one direction. Such a metal often opens a gap by a Peierls distortion, which needs a larger cell or less symmetry than the relaxation allows.", "The remaining notes are on the crystal's structure and ground state.", "Another structure of this formula, one from Alexandria in space group P2_1/c, lies 46 meV per atom below the crystal."]}, "run_times": {"this_property": ["r²SCAN+rVV10 single point with band energies, 5 runs (6 atoms, 240 k-points): from 13 s (bands at 320 k-points) to 29 s (bands at 853 k-points) on 16 vCPUs (Intel Xeon), summing to 94 s.", "BoltzTraP2, band interpolation and Boltzmann transport, 3 runs (6 atoms, 4 bands): from 3 s (124 irreducible k-points) to 4 s (853 irreducible k-points) on 4 vCPUs (Intel Xeon), summing to 11 s.", "Together these used 26 vCPU-minutes."]}}